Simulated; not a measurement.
{"formula": "W5O11(PO4)2", "space_group": "P2_1/c", "property": "magnetic ground state among collinear orders", "method": {"name": "r²SCAN+U (U = 3 eV on W)", "program": "dft", "known_error": "On oxides and halides with a U in our tests, it told rightly whether a magnet has a net moment or is an antiferromagnet in 158 of 184, missed measured ordered moments by 0.3 μB on average, and gave an order to 10 of 11 that really have none. Its competing phases and elements may have used any of our builds. Put on one zero, their energies agreed within 0.13 meV per atom in nine of ten, but about one magnetic run in fifty ended in another state."}, "notes": ["The moments are spins alone, and a site's is that within a sphere whose radius is about 0.4 of its atom's shortest bond. That holds only a third to three quarters of a 4d or 5d ion's spin.", "A label such as W1 counts that element's sites, in the structure's order.", "The values with spin–orbit coupling rest on a further run, with no atom moved and the spins started along c. All the others leave it out.", "The polarisation is averaged over about 0.1 eV.", "The magnetic orders were compared without spin–orbit coupling, which is strong on W, and can change which is lowest.", "A U can give moments to a compound with one d electron that really has none, as it does the metal SrVO₃, and VO₂, whose ions really pair."], "caution": "Some of these results are doubtful; see the notes after them.", "structure": {"cell": {"a": 5.302, "b": 6.589, "c": 21.176, "beta": 104.05}, "sites": [["W", "2a", 0, 0, 0], ["W", "4e", 0.1436, 0.1603, 0.6464], ["W", "4e", 0.4306, 0.1727, 0.4267], ["P", "4e", 0.3187, 0.5325, 0.3034], ["O", "2d", 0.5, 0, 0.5], ["O", "4e", 0.076, 0.177, 0.0744], ["O", "4e", 0.1218, 0.6762, 0.3214], ["O", "4e", 0.1108, 0.0226, 0.3886], ["O", "4e", 0.2153, 0.0264, 0.7319], ["O", "4e", 0.2483, 0.1435, 0.9652], ["O", "4e", 0.2611, 0.6855, 0.5438], ["O", "4e", 0.3493, 0.1595, 0.8449], ["O", "4e", 0.3943, 0.0159, 0.6207], ["O", "4e", 0.4182, 0.1363, 0.1897]], "relaxed_in": "r²SCAN+U (U = 3 eV on W)", "starting_structure": "a calculated one from the Materials Project"}, "values": {"magnetic_order": "ferromagnetic", "kind_of_order_is_decided_in_this_method": false, "net_moment_μB_per_formula_unit": 2.0, "magnetisation_T": 0.065, "site_moments_μB": {"W1": 0.35, "W2": 0.12, "W3": 0.28, "O1": -0.09, "O2": -0.05, "O4": -0.04, "O6": -0.07, "O7": -0.07, "O9": -0.04}, "spin_polarisation_at_fermi_level_percent": 96, "whole_band_gap_of_the_insulating_spin_eV": 2.59, "with_spin_orbit": {"sizes_of_spin_moments_μB": {"W": {"from": 0.11, "to": 0.32}}, "net_spin_moment_μB_per_formula_unit": 1.81}, "without_it_on_the_same_k_points": {"sizes_of_spin_moments_μB": {"W": {"from": 0.12, "to": 0.36}}, "net_spin_moment_μB_per_formula_unit": 2.0}, "list_of_orders": [{"order": "parallel spins", "energy_meV_per_magnetic_atom": 0}, {"order": "spins opposed in none of the W3–W3 pairs at 5.26 Å, none of the W1–W1 pairs at 5.30 Å, none at 6.59 Å and all of the W3–W3 pairs at 8.37 Å", "energy_meV_per_magnetic_atom": 0.3}, {"order": "spins opposed in all of the W3–W3 pairs at 5.26 Å, all of the W1–W1 pairs at 5.30 Å and all at 6.59 Å (0.2 μB on only 1/3 of the W)", "energy_meV_per_magnetic_atom": 34}]}, "ground_state": {"method": "r²SCAN+U", "program": "dft", "energy_above_hull_meV_per_atom": 0}, "notes_on_the_results": {"notes": ["By their coarse meshes of k-points, the list's energies can be several meV off.", "The magnetic order is undecided, since the lowest states are too close to rank with confidence. One of them has opposed spins and no net moment, and the values are for another. The pairs that O bridges at over 140° are W–O–W at 3.73 Å (164 to 167°) and 3.78 Å (180°).", "This is the lowest state found from 14 collinear starts. The list's distances and energies, per magnetic atom, are from rougher runs with fewer k-points, on the structure relaxed from parallel spins. With the full k-points, and relaxed only where that promised a gain, the best other state lies 0.2 meV per magnetic atom higher. The list leaves out further states, from +51 up. The atoms that count as magnetic here are 3/5 of the W.", "The electrons with a U may settle in several states, and this is the lowest that a search found in this cell.", "The ground state's Fermi level lies about 1.0 eV above a gap of about 1.4 eV, with 4 electrons between them for every 52 atoms. It is a half-metal, with its gap in the minority spin.", "The crystal comes out as a metal with its U, which suits insulators: a U favours moments, and an order of charges or orbitals that would open a gap can be missed."]}}